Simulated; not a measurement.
{"formula": "NaPd3O4", "space_group": "Pm-3n", "property": "band gap", "method": {"name": "HSE06, without phonons or spin–orbit coupling", "program": "dft", "known_error": "In our tests HSE06 closed several narrow gaps, of up to 0.3 eV, and an optical one of 0.75 eV. A zero can also be false where the real crystal has a lower symmetry."}, "notes": ["The calculation keeps the crystal's symmetry, so it could miss a gap that needs orbitals or charges to order, or atoms to pair."], "structure": {"cell": {"a": 5.666}, "sites": [["Na", "2a", 0, 0, 0], ["Pd", "6c", 0.25, 0, 0.5], ["O", "8e", 0.25, 0.25, 0.25]], "relaxed_in": "r²SCAN", "starting_structure": "a calculated one from the Materials Project"}, "values": {"band_gap_eV": 0.0}, "ground_state": {"method": "r²SCAN", "program": "dft", "energy_above_hull_meV_per_atom": 0, "band_gap_eV": 0.0, "magnetic_order": "none"}, "run_times": {"this_property": ["HSE06 single point with band energies (16 atoms, 5×5×5 k-mesh, bands at 7 k-points): 1.9 min on 16 vCPUs (AMD EPYC).", "HSE06 single point (16 atoms, 5×5×5 k-mesh): 29 s on 16 vCPUs (AMD EPYC).", "Together these used 38 vCPU-minutes."]}}